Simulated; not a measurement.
{"formula": "NaAc2PtO6", "space_group": "P2_1/c", "property": "magnetic ground state among collinear orders", "method": {"name": "r²SCAN", "program": "dft", "known_error": "On oxides and halides that come out as metals without a U in our tests, it told rightly whether a magnet has a net moment or is an antiferromagnet in 25 of 44, and gave moments to 32 of 38 that have no magnetic order."}, "notes": ["The moments are spins alone, and a site's is that within a sphere whose radius is about 0.4 of its atom's shortest bond.", "A label such as O1 counts that element's sites, in the structure's order.", "The values with spin–orbit coupling rest on a further run, with no atom moved and the spins started along c. All the others leave it out.", "Without a U, r²SCAN can turn an insulating oxide or halide with moments into a metal.", "The magnetic orders were compared without spin–orbit coupling, which is strong on Pt, and can change which is lowest.", "r²SCAN can give a metal moments that are too large, or that the real one lacks, and can choose the wrong order."], "caution": "Some of these results are doubtful; see the notes after them.", "structure": {"cell": {"a": 5.747, "b": 5.956, "c": 9.988, "beta": 124.95}, "sites": [["Na", "2a", 0, 0, 0], ["Pt", "2d", 0.5, 0, 0.5], ["Ac", "4e", 0.2375, 0.0543, 0.7486], ["O", "4e", 0.1752, 0.1873, 0.4571], ["O", "4e", 0.2744, 0.7229, 0.4557], ["O", "4e", 0.3454, 0.025, 0.2655]], "relaxed_in": "r²SCAN", "starting_structure": "a calculated one from the Alexandria database"}, "values": {"magnetic_order": "ferromagnetic", "kind_of_order_is_decided_in_this_method": true, "net_moment_μB_per_formula_unit": 1.0, "magnetisation_T": 0.083, "site_moments_μB": {"Pt": 0.32, "O1": 0.07, "O2": 0.1, "O3": 0.09}, "spin_polarisation_at_fermi_level_percent": -99, "whole_band_gap_of_the_insulating_spin_eV": 3.14, "with_spin_orbit": {"sizes_of_spin_moments_μB": {"Pt": 0.23}, "net_spin_moment_μB_per_formula_unit": 0.7}, "without_it_on_the_same_k_points": {"sizes_of_spin_moments_μB": {"Pt": 0.32}, "net_spin_moment_μB_per_formula_unit": 1.0}, "list_of_orders": [{"order": "parallel spins", "energy_meV_per_magnetic_atom": 0}, {"order": "spins opposed in all of the Pt–Pt pairs at 5.75 Å, half at 5.82 Å and none at 5.96 Å", "energy_meV_per_magnetic_atom": 8.1}, {"order": "spins opposed in none of the Pt–Pt pairs at 5.75 Å, half at 5.82 Å and none at 5.96 Å", "energy_meV_per_magnetic_atom": 10.1}, {"order": "spins opposed in none of the Pt–Pt pairs at 5.75 Å, all at 5.82 Å and none at 5.96 Å", "energy_meV_per_magnetic_atom": 18.2}]}, "ground_state": {"method": "r²SCAN", "program": "dft", "energy_above_hull_meV_per_atom": 0}, "notes_on_the_results": {"notes": ["By their coarse meshes of k-points, the list's energies can be several meV off.", "The polarisation is averaged over about 0.1 eV, and is negative since it favours the minority spin.", "This is the lowest state found from nine collinear starts. The list's distances and energies, per Pt, are from rougher runs with fewer k-points, on the structure relaxed from parallel spins. With the full k-points, and relaxed only where that promised a gain, the best other state lies 7.9 meV per Pt higher. The list leaves out further states, from +13.7 up.", "It is a half-metal, with its gap in the majority spin."]}}